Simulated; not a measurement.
{"formula": "MgInAlF6", "space_group": "P312", "property": "band gap", "method": {"name": "HSE06, without phonons or spin–orbit coupling, but for the values that name the coupling", "program": "dft", "known_error": "In our tests on ten ionic halides to which it gave 4 to 6 eV, HSE06 was 1.1 to 2.6 eV narrower than the measured band gap."}, "notes": ["HSE06's band edges were sought on its k-mesh, at points where the ground state's bands lie at or near their edges, and where its own levels pointed to a narrower gap. So a place that symmetry doesn't fix is usually taken from those bands, and is only rough.", "Coordinates of k are in the reciprocal axes of the conventional cell."], "values": {"band_gap_eV": 4.95, "gap_type": "indirect", "valence_top_at": "near k = (0.33, 0.33, 0.17)", "conduction_bottom_at": "M", "least_direct_gap_eV": 5.12, "least_direct_gap_at": "M", "band_gap_with_spin_orbit_eV": 4.93}, "structure": {"cell": {"a": 5.108, "c": 6.015}, "sites": [["Mg", "1a", 0, 0, 0], ["In", "1d", "1/3", "2/3", 0.5], ["Al", "1e", "2/3", "1/3", 0], ["F", "6l", 0.3584, 0.0568, 0.8297]], "relaxed_in": "r²SCAN", "starting_structure": "a calculated one from the Alexandria database"}, "ground_state": {"method": "r²SCAN", "program": "dft", "energy_above_hull_meV_per_atom": 49, "band_gap_eV": 4.22, "magnetic_order": "none"}, "notes_on_the_results": {"notes": ["The gap with spin–orbit coupling is HSE06's, less the 0.02 eV that the coupling takes from the gap in r²SCAN on this structure."]}, "run_times": {"this_property": ["HSE06 single point with band energies (9 atoms, 48 k-points, bands at 3 k-points): 15 s on 16 vCPUs (AMD EPYC).", "r²SCAN+SOC single point with band energies (9 atoms, 81 k-points, with a search for the band edges over many further k-points): 14 s on 16 vCPUs (AMD EPYC).", "Together these used 7.7 vCPU-minutes.", "Of these, the runs added for a study of the band edges with spin–orbit coupling (methods run: r²SCAN+SOC) used 3.7 vCPU-minutes.", "A calculation may also rest on runs that weren't added for it."]}}